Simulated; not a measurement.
{"formula": "InCr2Te4", "space_group": "Fd-3m", "property": "orbital make-up of the electronic states", "method": {"name": "r²SCAN+rVV10, with Löwdin's projections of the states", "program": "our DFT code", "known_error": "In our tests on 61 crystals, our DFT code and VASP agreed within 0.05 eV on a centre and 1 point on a share nine times in ten, but another choice of orbitals often changes a share by 10 to 60% of itself, and typically moves a centre by 0.1 eV, or by 0.3 for an early metal's d and 0.7 for a metal's p."}, "notes": ["Our DFT code projects the states on free atoms' orbitals, made orthogonal by Löwdin's method, and our own script averages over energy, so counts and shares are approximate.", "A shell's centre is the mean energy of the middle 80% of its filled states, over all its element's atoms, and its marks are the means around their 10% and 90% points. Its count includes its share of the bonds, so a formally empty shell has one too.", "Energies are from the Fermi level, and states are counted down to −17 eV. A shell may have gaps between its marks, so its centre is a mean and needn't be a level. Weight in a distant band can pull a mark far out, and the centre too.", "Densities of states are of both spins, and are converged to about 5%, except beside narrow peaks and in dips. Those at the Fermi level are averaged over about 0.1 eV, so beside a steep edge they take in its tail.", "The rest of the states lies in shells that aren't named, such as most elements' outer s, or in no orbital, as between the atoms. Most metals' empty p shells aren't projected on, so their neighbours' counts and shares take in part of that weight.", "These states are calculated without spin–orbit coupling, which would split In 5p and Te 5p.", "The remaining notes are on the crystal's structure and ground state.", "r²SCAN+rVV10 can give a metal moments that are too large, or that the real one lacks, and can choose the wrong order."], "values": {"filled_shells": {"In 5s": {"electrons_per_atom": 1.2, "centre_eV": -6.5, "lower_mark_eV": -11.7, "upper_mark_eV": -2.2}, "In 5p": {"electrons_per_atom": 1.7, "centre_eV": null, "lower_mark_eV": null, "upper_mark_eV": -1.8}, "Cr 3d": {"electrons_per_atom": 4.8, "centre_eV": -2.61, "lower_mark_eV": -4.3, "upper_mark_eV": -1.5}, "Te 5s": {"electrons_per_atom": 1.7, "centre_eV": -11.83, "lower_mark_eV": -12.7, "upper_mark_eV": -9.2}, "Te 5p": {"electrons_per_atom": 4.5, "centre_eV": -3.4, "lower_mark_eV": -5.6, "upper_mark_eV": -1.7}}, "states_at_the_fermi_level_per_eV_per_atom": 0.31, "mean_states_per_eV_per_atom_in_ranges_from_the_fermi_level": {"−1.5 to 0 eV": 0.23, "−0.3 to 0 eV": 0.22, "0 to 0.3 eV": 0.42, "0 to 1.5 eV": 0.45}, "shares_at_the_fermi_level_percent": {"Cr 3d": 44, "Te 5p": 32, "In 5p": 8, "Te 5s": 6, "In 5s": 5, "the rest": 4}, "states_at_the_fermi_level_per_eV_per_atom_of_its_element": {"In 5s": 0.099, "In 5p": 0.18, "Cr 3d": 0.48, "Te 5s": 0.033, "Te 5p": 0.18}}, "structure": {"origin_choice": 2, "cell": {"a": 11.738}, "sites": [["In", "8a", 0.125, 0.125, 0.125], ["Cr", "16d", 0.5, 0.5, 0.5], ["Te", "32e", 0.2641, 0.2641, 0.2641]], "relaxed_in": "r²SCAN+rVV10", "starting_structure": "a calculated one from the Alexandria database"}, "ground_state": {"method": "r²SCAN+rVV10", "program": "our DFT code", "energy_above_hull_meV_per_atom": 21, "magnetic_order": "ferromagnetic"}, "notes_on_the_results": {"notes": ["Part of In 5p lies far down, among the s bands, which pull its lower mark down to −11.9 eV, and can pull its centre too, which comes out at −5.34 eV, so neither is given as a value.", "Within 1.5 eV of the Fermi level the density of states, per eV and atom and averaged over about 0.1 eV, is highest (0.65) at the upper end of that range. Within 1.5 eV of the Fermi level it is lowest (0.038) at −0.75 eV."]}, "run_times": {"this_property": ["Our DFT code, r²SCAN+rVV10 single point with density of states (14 atoms, 6×6×6 k-mesh, 10×10×10 k-mesh for the density of states, spin-polarised): 55 s on 16 vCPUs (Intel Xeon)."]}}